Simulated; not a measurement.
{"formula": "Sr5PbO6", "space_group": "C2/m", "property": "refractive index and optical absorption", "method": {"name": "r²SCAN with spin–orbit coupling, by independent particles, with the shift that would give HSE06's gap without the coupling, and without excitons, local fields or phonons", "program": "dft", "known_error": "In our tests it missed 15 measured gaps of compounds of Tl, Pb or Bi by 0.4 eV on average, mostly too low, and eight refractive indices were 4% too high."}, "notes": ["Each transition is smeared by 0.1 eV, which limits how well an onset is placed.", "The remaining notes are on the crystal's structure and ground state.", "The gap in r²SCAN is typically 20 to 30% too narrow, by our tests.", "With spin–orbit coupling a gap in r²SCAN is usually too narrow, so it needn't be nearer the real one than the gap without."], "values": {"refractive_index_at_long_wavelengths": 2.05, "electronic_permittivity": 4.2, "refractive_index_at_589_nm": 2.13, "birefringence_at_long_wavelengths": 0.003, "birefringence_at_589_nm": 0.005, "abbe_number": 17, "onset_of_direct_absorption_at_1_per_μm_eV": 3.75, "onset_above_band_gap_eV": 0.0, "onset_of_direct_absorption_at_10_per_μm_eV": 3.81, "direct_absorption_at_589_nm_per_μm": 0, "efficiency_of_an_ideal_solar_cell_0.5_μm_thick_by_direct_absorption_percent": 0.4}, "structure": {"cell": {"a": 6.33, "b": 10.96, "c": 6.326, "beta": 109.49}, "sites": [["Sr", "2a", 0, 0, 0], ["Sr", "4g", 0, 0.335, 0], ["Sr", "4h", 0, 0.167, 0.5], ["Pb", "2d", 0, 0.5, 0.5], ["O", "4i", 0.2442, 0, 0.7546], ["O", "8j", 0.2451, 0.1704, 0.2461]], "relaxed_in": "r²SCAN", "starting_structure": "a calculated one from the Alexandria database"}, "ground_state": {"method": "r²SCAN", "program": "dft", "energy_above_hull_meV_per_atom": 18, "magnetic_order": "none"}, "notes_on_the_results": {"notes": ["Every transition is moved up by 0.62 eV, which without the coupling would make the least direct gap 4.22 eV, as in HSE06. The coupling narrows r²SCAN's least direct gap by 0.47 eV, to 3.13 eV, which the shift makes 3.75 eV. The band gap is taken as 3.75 eV too, since the change in r²SCAN's would leave the one in HSE06 at 3.86 eV, above that direct gap.", "All polarisations reach 1 per μm together, at 3.75 eV.", "Up to 11 eV, the mean ε₂, smoothed by 0.1 eV, has peaks of 3.2 at 4.0 eV, 6.5 at 5.1 eV and 5.4 at 6.2 eV.", "Without the coupling, by the same functional and shift, absorption would reach 1 per μm at 4.22 eV, which is 0.04 eV above its band gap of 4.18 eV; the spread between polarisations would be 0.09 eV; the index at 589 nm would be 2.10; the Abbe number would be 20.7; a film's efficiency would be 0.0%."]}, "run_times": {"this_property": ["r²SCAN single point (12 atoms, 60 k-points): 11 s on 4 vCPUs (Intel Xeon).", "HSE06 single point with band energies (12 atoms, 3×3×3 k-mesh, bands at 8 k-points): 17 s on 16 vCPUs (AMD EPYC).", "r²SCAN+SOC single point with band energies (12 atoms, 60 k-points, with a search for the band edges over many further k-points): 16 s on 16 vCPUs (Intel Xeon).", "r²SCAN+SOC single point with independent-particle optics (12 atoms, 80 k-points, 2,160-point k-mesh for the optics, 234 bands): 16 min on 16 vCPUs (Intel Xeon).", "r²SCAN single point with independent-particle optics (12 atoms, 80 k-points, 2,160-point k-mesh for the optics, 117 bands): 56 s on 16 vCPUs (AMD EPYC).", "r²SCAN single point with independent-particle optics (12 atoms, 100 k-points, 117 bands, k·p interpolation between the k-points): 1.8 min on 4 vCPUs (Intel Xeon).", "Together these used 4.8 vCPU-hours."]}}